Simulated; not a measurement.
{"formula": "CaLaAl3O7", "space_group": "Cmm2", "property": "orbital make-up of the electronic states", "method": {"name": "r²SCAN, with Löwdin's projections of the states", "program": "our DFT code", "known_error": "In our tests on 61 crystals, our DFT code and VASP agreed within 0.05 eV on a centre and 1 point on a share nine times in ten, but another choice of orbitals often changes a share by 10 to 60% of itself, and typically moves a centre by 0.1 eV, or by 0.3 for an early metal's d and 0.7 for a metal's p."}, "notes": ["Our DFT code projects the states on free atoms' orbitals, made orthogonal by Löwdin's method, and our own script averages over energy, so counts and shares are approximate.", "A shell's centre is the mean energy of the middle 80% of its filled states, over all its element's atoms, and its marks are the means around their 10% and 90% points. Its count includes its share of the bonds, so a formally empty shell has one too.", "What a shell has below the lowest energy that is counted, as in the 2s bands of N, O and F, is left out, so its count can be short.", "Energies are from the valence-band top, and states are counted down to −12 eV. A shell may have gaps between its marks, so its centre is a mean and needn't be a level. Weight in a distant band can pull a mark far out, and the centre too.", "The shares of the highest filled and the lowest empty state are means over any states that are degenerate with them. Those within 0.3 eV can differ, since a flatter band nearby can outweigh that state.", "The empty d shell of Ca is projected on for the shares, and not for the counts.", "The d shells of Ca and La are wide enough to take in part of the neighbours' states, so their weight in the filled states can be too high.", "The f shell of La is empty in the free atom, so its count is mixed in from other states, and its weight in the filled states depends much on the projection.", "r²SCAN puts the empty f levels of La too low, so their share of the lowest empty states can be too high.", "The remaining notes are on the crystal's structure and ground state.", "The gap in r²SCAN is typically 20 to 30% too narrow, by our tests."], "caution": "Some of these results are doubtful; see the notes after them.", "values": {"filled_shells": {"La 5d": {"electrons_per_atom": 1.1, "centre_eV": -2.07, "lower_mark_eV": -4.0, "upper_mark_eV": -0.7}, "La 4f": {"electrons_per_atom": 0.2, "centre_eV": -1.29, "lower_mark_eV": -3.3, "upper_mark_eV": -0.3}, "Al 3p": {"electrons_per_atom": 0.7, "centre_eV": -2.83, "lower_mark_eV": -4.1, "upper_mark_eV": -1.3}, "O 2p": {"electrons_per_atom": 5.2, "centre_eV": -1.77, "lower_mark_eV": -3.9, "upper_mark_eV": -0.4}}, "shares_within_0.3_eV_of_the_valence_band_top_percent": {"O 2p": 93, "Ca 3d": 1, "Al 3p": 1, "La 5d": 1, "La 4f": 1, "the rest": 3}, "shares_within_0.3_eV_of_the_conduction_band_bottom_percent": {"La 5d": 17, "O 2p": 8, "La 4f": 8, "Ca 3d": 3, "Al 3p": 2, "the rest": 61}, "shares_of_the_highest_filled_state_percent": {"O 2p": 94, "La 4f": 1, "Al 3p": 1, "the rest": 4}, "shares_of_the_lowest_empty_state_percent": {"La 5d": 12, "O 2p": 6, "Ca 3d": 4, "La 4f": 3, "Al 3p": 1, "the rest": 75}}, "structure": {"cell": {"a": 10.894, "b": 11.169, "c": 5.151}, "sites": [["Ca", "4d", 0.1588, 0, 0], ["La", "4e", 0, 0.3353, 0.0237], ["Al", "4c", 0.25, 0.25, 0.5251], ["Al", "4d", 0.3523, 0, 0.5559], ["Al", "4e", 0, 0.1396, 0.4767], ["O", "2a", 0, 0, 0.3288], ["O", "2b", 0, 0.5, 0.6917], ["O", "4d", 0.3586, 0, 0.2191], ["O", "4e", 0, 0.1406, 0.813], ["O", "8f", 0.1238, 0.2151, 0.3284], ["O", "8f", 0.2126, 0.3755, 0.7154]], "relaxed_in": "r²SCAN", "starting_structure": "a calculated one from the Alexandria database"}, "ground_state": {"method": "r²SCAN", "program": "our DFT code", "energy_above_hull_meV_per_atom": 13, "magnetic_order": "none"}, "notes_on_the_results": {"notes": ["The rest of the states lies in shells that aren't named, such as most elements' outer s, or in no orbital, as between the atoms. At the conduction-band bottom it is so large that the named shells are a poor description. Most metals' empty p shells aren't projected on, so their neighbours' counts and shares take in part of that weight."]}, "run_times": {"this_property": ["Our DFT code, r²SCAN single point with density of states, 2 runs (24 atoms, 80 k-points, 539-point k-mesh for the density of states): 58 s each on 16 vCPUs (AMD EPYC).", "Of these, the runs added for the analysis of the shells (methods run: r²SCAN) used 15 vCPU-minutes.", "Of these, the runs added for the analysis of the band edges (methods run: r²SCAN) used 15 vCPU-minutes.", "A calculation may also rest on runs that weren't added for it."]}}